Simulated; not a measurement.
{"formula": "CeEuAgTe3", "space_group": "Cmcm", "property": "magnetic ground state among collinear orders", "method": {"name": "r²SCAN+rVV10", "program": "dft", "known_error": "On compounds of Ce, Yb and the actinides in our tests, it told rightly whether a magnet has a net moment or is an antiferromagnet in 29 of 41, and gave moments to 30 of 43 that have no magnetic order."}, "notes": ["The moments are spins alone, and a site's is that within a sphere whose radius is about 0.4 of its atom's shortest bond.", "A label such as Te2 counts that element's sites, in the structure's order.", "The values with spin–orbit coupling rest on a further run, with no atom moved and the spins started along c. All the others leave it out. A small change in Ce's spin doesn't show that the coupling matters little.", "r²SCAN leaves the 4f electron of trivalent Ce at the Fermi level, which can make an insulator a metal. A partly filled 4f shell has several states in r²SCAN, and a calculation can end in one that is up to 0.1 eV per atom above the lowest. r²SCAN can make the volume of a compound of divalent Eu 5% too small.", "r²SCAN puts europium's filled 4f states too high, so the real gap may be much wider than r²SCAN's.", "The ground state's two gaps alone don't show whether spin–orbit coupling has inverted the bands.", "With spin–orbit coupling a gap in r²SCAN+rVV10 is usually too narrow, unless the bands are inverted, so it needn't be nearer the real one than the gap without.", "The moment on Ce is the spin alone, without the orbital moment, which opposes the spin and is usually larger."], "caution": "Some of these results are doubtful; see the notes after them.", "values": {"magnetic_order": "ferromagnetic", "kind_of_order_is_decided_in_this_method": false, "net_moment_μB_per_formula_unit": 8.0, "magnetisation_T": 0.49, "site_moments_μB": {"Ce": 1.06, "Eu": 6.91, "Te2": -0.04}, "with_spin_orbit": {"sizes_of_spin_moments_μB": {"Ce": 1.05, "Eu": 6.87}, "net_spin_moment_μB_per_formula_unit": 7.97}, "without_it_on_the_same_k_points": {"sizes_of_spin_moments_μB": {"Ce": 1.06, "Eu": 6.91}, "net_spin_moment_μB_per_formula_unit": 8.0}, "list_of_orders": null}, "structure": {"cell": {"a": 4.45, "b": 14.597, "c": 11.62}, "sites": [["Ag", "4c", 0, 0.4752, 0.25], ["Ce", "4a", 0, 0, 0], ["Eu", "4c", 0, 0.7594, 0.25], ["Te", "4c", 0, 0.0937, 0.25], ["Te", "8f", 0, 0.3521, 0.0664]], "relaxed_in": "r²SCAN+rVV10", "starting_structure": "a calculated one from the Open Quantum Materials Database"}, "ground_state": {"method": "r²SCAN+rVV10", "program": "dft", "energy_above_hull_meV_per_atom": 10}, "notes_on_the_results": {"notes": ["The magnetic order is undecided, since the states that were compared may fill their orbitals differently. The values are for the one that ends lowest. The pairs that Te bridges at over 140° are Ce–Te–Eu at 6.37 Å (152°).", "This is the lowest state found from ten collinear starts. With the two compared states relaxed and with the full k-points, the best other state lies 2.1 meV per Ce or Eu atom higher.", "The rougher runs and the final ones disagree by far more than their k-points explain, so they probably reached different fillings of the orbitals. So the differences from parallel spins in rougher runs aren't couplings of the spins, and the order is in doubt.", "A run with spin–orbit coupling can settle in several states, so it was started both afresh and from the saved density of a run without the coupling. The start from the density gives the values with the coupling, since it ended 159 meV per Ce atom below the fresh start, which had a gap of 0.12 eV. These starts can't rule out a still lower state. Each run that read the density was on the DFT code, and its time includes a repeat of the run that saved it."]}}